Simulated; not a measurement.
{"formula": "Ca2CoIr2", "space_group": "Immm", "property": "magnetocrystalline anisotropy and orbital moments", "method": {"name": "r²SCAN with spin–orbit coupling, in the projected form, by second variation, summed by tetrahedra", "program": "dft", "known_error": "On 20 ferromagnetic metals in our tests, given their measured structures and orders, it had the measured easy direction for 16 and the anisotropy constant within a factor of two for 10, but another order can reverse its sign. r²SCAN has no unique form for spins that can tilt. On 60 random magnets with small cells, in the DFT code but with smearing, older PAW data and coarser k-meshes, the spin–orbit part in its multicollinear form, which we trust less, differed from the projected form's by a median of 21%, and had the other sign for 6. In the projected form, second variation came within 10% of self-consistent runs for 56 of the 58 of those that had both."}, "notes": ["With so heavy an element, second variation can be a third off a self-consistent result.", "The anisotropy is for 0 K, and includes the dipolar energy. We haven't tested the orbital moments against measurements.", "The remaining notes are on the crystal's structure and ground state.", "r²SCAN puts the magnetic metals Cr, Fe and Co too low in energy beside many of their compounds, so one that has been made can seem unstable, most of all where that element is among its competing phases.", "r²SCAN can give a metal moments that are too large, or that the real one lacks, and can choose the wrong order."], "values": {"anisotropy_constant_MJ_per_m3": 2.28, "anisotropy_energy_meV_per_magnetic_atom": 1.4, "easy_axis": "c", "hard_axis": "[−0.13 1 0]", "direction_is_clear_of_the_k_point_error": true, "orbital_moments_μB": {"spins along c": {"Co": 0.083}, "spins along [1 0.09 0]": {"Co": 0.059}}}, "structure": {"cell": {"a": 4.249, "b": 5.148, "c": 9.133}, "sites": [["Ca", "4i", 0, 0, 0.303], ["Co", "2b", 0, 0.5, 0.5], ["Ir", "4g", 0, 0.26, 0]], "relaxed_in": "r²SCAN", "starting_structure": "a calculated one from the Alexandria database"}, "ground_state": {"method": "r²SCAN", "program": "dft", "energy_above_hull_meV_per_atom": 5, "magnetic_order": "antiferromagnetic"}, "notes_on_the_results": {"notes": ["In the calculated order, spins are opposed in all of the Co–Co pairs at 4.25 Å and in all at 5.15 Å. The real crystal's pattern can be another.", "Spin–orbit coupling is added to the collinear state by second variation. In r²SCAN the spin moments within atomic spheres are Co ±1.92 μB.", "The easiest direction is c. Spins along [1 0.09 0] cost 1.42 meV per magnetic atom more, and along [−0.13 1 0], the hardest, 1.60. The barrier between the first two is K = 2.28 MJ/m³, to within about 0.09 from the k-points and how they are summed. The order has less symmetry than the crystal, and this is for the domain whose spins are reversed by the shortest step along [1 −1 1] and kept by that along [111].", "In meV per magnetic atom, the energy along [1 0.09 0] less that along c is made of +1.33 from spin–orbit coupling in second variation with smearing, +0.08 from removing the smearing and +0.01 from the dipolar fields between the atoms (without a sample's shape). Half the change in each element's spin–orbit energy is Ca +0.00, Co −0.01, Ir +1.11. That splits what two elements cause together equally between them, and would add up to the first part if second order were exact.", "Orbital moments are means over a site's atoms, projected on orthogonalised (Löwdin) atomic orbitals, in second variation, and positive where parallel to the atom's spin.", "The dipolar part is summed over the spin density of the run without spin–orbit coupling. It leaves out each atom's field on itself, taking an atom to be all the points that lie nearest to it.", "In its projected form, r²SCAN sees the spin density only along the direction that is being tested, so a tilt of the spins away from that direction has no exchange field.", "The finest k-mesh has 1,536 points. The directions' energies are summed on it by tetrahedra, which have no smearing but converge more slowly with the k-mesh. The density, the spin and orbital moments and the elements' shares have a Gaussian smearing of 0.1 eV. The PAW data and the cutoff, of 627 eV, are the defaults of the DFT code."]}, "run_times": {"this_property": ["r²SCAN single point (10 atoms, 192 k-points, spin-polarised): 33 s on 8 vCPUs (Intel Xeon).", "NumPy and SciPy, dipolar sum over the spin density: 5 s on 8 vCPUs (Intel Xeon).", "r²SCAN single point with force-theorem magnetic anisotropy, continued from the converged state (10 atoms, 192 k-points, 1,536-point k-mesh for the non-self-consistent bands, spin-polarised): 4.4 min on 8 vCPUs (Intel Xeon).", "Together these used 40 vCPU-minutes."]}}